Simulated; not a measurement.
{"formula": "RbCuMgF6", "space_group": "Imma", "property": "Bader charges", "method": {"name": "r²SCAN, with Bader's analysis of the density", "program": "our DFT code", "known_error": "In our tests on over 100 crystals, our DFT code's and VASP's mean charges of an element differed by 0.01 e in the median, and by about 0.3 e at most, in perchlorates, where our DFT code's match a calculation with all the electrons."}, "notes": ["Sites are numbered by element in the order of the structure's list, and are given only where an element's atoms differ by 0.05 e or more.", "A Bader charge is not an oxidation state: in a salt it's usually smaller, and in an alloy it also counts how the atoms share the space.", "Our own script averages the atoms' charges, and gives any maximum of the density on a bond between two like atoms of a non-metal or metalloid to those atoms.", "The remaining notes are on the crystal's structure and ground state.", "r²SCAN can choose the wrong magnetic order, or give one to a crystal that really has none."], "caution": "The crystal's structure or ground state is in some doubt; see the notes after the results.", "values": {"mean_charges_e": {"Rb": 0.94, "Cu": 1.78, "Mg": 1.79, "F": -0.75}, "charges_of_unlike_sites_e": {"F1": -0.89, "F2": -0.65, "F3": -0.74}, "mean_basin_volumes_Å3": {"Rb": 29.2, "Cu": 6.9, "Mg": 4.4, "F": 14.7}}, "structure": {"cell": {"a": 7.114, "b": 7.166, "c": 10.128}, "sites": [["Rb", "4e", 0, 0.25, 0.6131], ["Cu", "4a", 0, 0, 0], ["Mg", "4c", 0.25, 0.25, 0.25], ["F", "4e", 0, 0.25, 0.3247], ["F", "4e", 0, 0.25, 0.94], ["F", "16j", 0.1897, 0.0454, 0.1237]], "relaxed_in": "r²SCAN", "starting_structure": "a calculated one from the Alexandria database"}, "ground_state": {"method": "r²SCAN", "program": "our DFT code", "energy_above_hull_meV_per_atom": 0, "magnetic_order": "antiferromagnetic"}, "notes_on_the_results": {"notes": ["The remaining notes are on the crystal's structure and ground state.", "Without a U, the gap in r²SCAN of a compound with moments on an open d shell can be several times too narrow."]}, "run_times": {"this_property": ["Our DFT code, r²SCAN single point with Bader charges (18 atoms, 144 k-points, spin-polarised): 21 s on 16 vCPUs (Intel Xeon)."]}}